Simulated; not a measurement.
{"formula": "Cs2BaPb2S4", "space_group": "C2/m", "property": "effective masses", "method": {"name": "r²SCAN+rVV10 without spin–orbit coupling or phonons, as the bare bands' conductivity masses, averaged over each edge's carriers at 300 K", "program": "The DFT code and BoltzTraP2 26.3.1", "known_error": "In our tests against HSE06 with spin–orbit coupling, r²SCAN's mean masses were 8% off for the electrons of 12 semiconductors and 13% off for the holes of nine, which were mostly too light."}, "notes": ["A carrier's mass is the harmonic mean over directions.", "The distance to the next band is the least at one k-point, among the states within 0.1 eV of the edge.", "Spin–orbit coupling on its heavy atoms can change the masses markedly.", "Coordinates of k are in the reciprocal axes of the conventional cell.", "The remaining notes are on the crystal's structure and ground state.", "With spin–orbit coupling a gap in r²SCAN+rVV10 is usually too narrow, so it needn't be nearer the real one than the gap without."], "caution": "The crystal's structure or ground state is in some doubt; see the notes after the results.", "values": {"electron_mass_mₑ": 0.47, "electron_masses_by_direction_mₑ": {"along b": 0.21, "at 8° from the normal to the ab plane": 0.81, "at 8° from a": 3.2}, "electron_density_of_states_mass_mₑ": 0.77, "effective_density_of_conduction_states_at_300_K_per_cm3": 1.7e+19, "conduction_bottom_at": "Γ", "distance_to_the_next_conduction_band_eV": 0.71, "hole_mass_mₑ": 1.3, "hole_masses_by_direction_mₑ": {"along b": 0.71, "at 12° from a": 1.3, "at 12° from the normal to the ab plane": 7.2}, "hole_density_of_states_mass_mₑ": 2.9, "effective_density_of_valence_states_at_300_K_per_cm3": 1.2e+20, "valence_top_at": "near k = (0.06, 0.09, 0.01)", "distance_to_the_next_valence_band_eV": 0.47}, "structure": {"cell": {"a": 18.844, "b": 4.243, "c": 8.77, "beta": 118.4}, "sites": [["Cs", "4i", 0.1176, 0, 0.544], ["Ba", "2a", 0, 0, 0], ["Pb", "4i", 0.3134, 0, 0.9628], ["S", "4i", 0.1866, 0, 0.2354], ["S", "4i", 0.4608, 0, 0.2156]], "relaxed_in": "r²SCAN+rVV10", "starting_structure": "a calculated one from the Alexandria database"}, "ground_state": {"method": "r²SCAN+rVV10", "program": "dft", "energy_above_hull_meV_per_atom": 8, "magnetic_order": "none"}, "notes_on_the_results": {"notes": ["The remaining notes are on the crystal's structure and ground state.", "Spin–orbit coupling narrows the gap in r²SCAN+rVV10 little, if at all. In our tests on such compounds of Pb, Bi or Po, that gap was typically 20 to 30% narrower than HSE06's, which may itself be too wide."]}, "run_times": {"this_property": ["r²SCAN+rVV10 single point with band energies, 6 runs (9 atoms, 36 k-points): from 6 s (bands at 53 k-points) to 23 s (bands at 320 k-points) on 16 vCPUs (Intel Xeon), summing to 79 s.", "r²SCAN+rVV10 single point with band energies (9 atoms, 36 k-points, bands at 1 k-point): 8 s on 4 vCPUs (Intel Xeon).", "BoltzTraP2, band interpolation and Boltzmann transport (9 atoms, 2 bands, 597 irreducible k-points): 30 s on 4 vCPUs (Intel Xeon).", "Together these used 24 vCPU-minutes."]}}